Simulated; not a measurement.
{"material": "amorphous SiO₂/largely crystalline HfO₂ with an oxide layer of 75% Mg and 25% Sr", "family": "dipole layers between amorphous silica and largely crystalline hafnia", "design": {"dopant": "Sr", "codopant": "Mg", "share": 75}, "added_cations_1e14_per_cm2": {"Mg": 5.44, "Sr": 1.81}, "method": "Learned potentials made this structure. NEP89 quenched the two films, and PET-MAD relaxed them, and then, with every mass set to 25 u, melted the middle of the stack at 5000 K, held it at 3200 K for 4.5 ps, cooled it to 1400 K in 9 ps and then to 100 K, and relaxed it. r²SCAN at 500 eV (PAW, Γ point, dipole correction) then relaxed it for up to 12 steps, towards 0.12 eV/Å. Atoms tagged 0 stayed where the potentials put them, and those tagged 2 moved as one body. The undoped stacks' and crystalline oxides' values were calculated beforehand in the DFT code, with the same PAW files. A threshold shift is the vacuum step of a blank, which is the same stack with a layer of HfO₂, less this stack's.", "check_against_measurements": "This method missed its check: for six elements, differences between mean shifts were 0.32 V off, where 0.25 was allowed and predicting no change gives 0.44. That supports a large change's direction, and not its size. The other quantities are unchecked. Measured with Sr alone, in other stacks: the most negative of five caps of unknown dose (Kirsch et al., Applied Physics Letters, 2008), whose shifts were 0.25 to 0.6 V in size (Sivasubramani et al., VLSI Symposium 2007).", "limits": "There is no silicon channel, gate metal or fixed charge, and the layer was put at the interface by hand. The potentials have no explicit long-range electrostatics. PET-MAD's energies favour large dipoles more than r²SCAN's do, so it probably exaggerates differences between layers. The slab's free faces can set its gap. The melt's height is fixed by an assumed volume for each oxide, which the added thickness mostly repeats.", "note": "This is one small glass. Its step scatters from glass to glass by 0.6 to 1.2 V, depending on the layer, so only the mean of many is a prediction. A state's shares are as the DFT code divides it among the atoms, and another division would give other shares.", "zero_of_the_shifts": "The blank only adds HfO₂ to HfO₂, which should shift nothing, yet its vacuum step lies 0.26 ± 0.05 V from that of the stack with no layer, for an unknown cause. So the zero of these shifts is unsure by about that much, and those from the blank were mostly more negative than the measured ones.", "threshold_shift_of_all_cells_V": {"mean": -0.595, "standard_error": 0.08, "cells": 128, "mean_from_the_stack_with_no_layer": -0.33}, "r2SCAN": {"vacuum_step_hafnia_less_silica_eV": -0.337, "slab_gap_eV": 4.082, "highest_filled_state_shares": {"Si": 0.0, "O": 0.94, "Hf": 0.04, "Mg": 0.01, "Sr": 0.0}, "lowest_empty_state_shares": {"Si": 0.27, "O": 0.68, "Hf": 0.01, "Mg": 0.02, "Sr": 0.02}, "threshold_shift_V": -0.625, "largest_force_left_eV_per_angstrom": 0.037, "dopants": {"Mg": {"effective_coordination_number": 4.38, "oxygen_bond_angstrom": 2.016, "share_of_its_oxygens_on_Si": 0.71, "share_of_its_oxygens_on_Hf": 0.35}, "Sr": {"effective_coordination_number": 6.14, "oxygen_bond_angstrom": 2.581, "share_of_its_oxygens_on_Si": 0.77, "share_of_its_oxygens_on_Hf": 0.38}}, "Si_O_Si_bridges": 41, "oxygens_on_one_Si": 14, "O_O_bonds": 0}, "structure_from_the_learned_potentials": {"cell_angstrom": [10.5, 10.5, 28.0], "elements": "Si O Si O O Si Si O Si O O O O Si O Si O O O O Si O Si O O Si Si Si O O O O Si O O Si O O O Si O O O Si O Si O O O O O O O Si Si O O O O O O O Si Si Si O Si O O Si O O Hf Hf Hf Hf Hf O O O Hf Hf O Hf Hf O O O O O O Hf O O O O O O Hf Hf O Hf O O O O O O Hf O O O Hf O Hf O Hf Hf O O O O O Hf O Hf O O O O O Hf Hf O Hf Hf O O O O O O O O Mg O Mg O Sr O Mg Mg O Mg O Sr O O O Mg", "tags": "1111001010010000000001011110000101010010101000101011001100011111111100112221222221112211211212121111121211121212221211212212121212211221211121221111111111111111", "positions_angstrom": [[6.787, 4.761, 9.038], [7.419, 5.466, 12.892], [2.526, 0.642, 13.603], [3.006, 1.098, 12.072], [0.617, 8.298, 5.698], [5.634, 7.336, 8.378], [8.445, 4.345, 13.514], [6.863, 6.361, 8.828], [9.514, 0.018, 11.38], [8.092, 10.269, 7.774], [0.619, 5.64, 5.834], [4.687, 7.814, 9.561], [3.835, 1.949, 5.208], [0.667, 4.243, 6.664], [4.625, 6.351, 7.552], [8.202, 0.136, 6.18], [4.425, 3.103, 7.449], [7.179, 9.641, 5.368], [0.771, 4.534, 8.262], [8.822, 2.155, 8.408], [4.677, 1.736, 8.288], [5.32, 4.293, 9.584], [8.435, 2.931, 7.042], [2.636, 9.429, 9.747], [7.056, 2.899, 17.197], [3.938, 4.751, 10.486], [2.836, 1.872, 10.661], [1.352, 7.004, 6.294], [7.817, 1.752, 6.057], [5.42, 7.312, 5.206], [9.778, 3.491, 6.342], [0.027, 9.752, 10.32], [3.579, 0.453, 5.851], [2.097, 1.874, 14.549], [2.006, 3.444, 6.231], [3.994, 8.904, 10.532], [9.753, 10.49, 5.699], [1.272, 7.04, 7.927], [3.631, 8.36, 12.028], [5.799, 8.831, 5.772], [5.2, 9.927, 10.851], [2.869, 7.014, 5.745], [2.834, 3.489, 10.818], [7.788, 0.97, 8.823], [6.238, 1.427, 8.612], [0.658, 9.84, 6.196], [7.807, 4.779, 10.356], [2.009, 0.063, 5.641], [0.62, 5.679, 10.45], [0.725, 9.852, 7.805], [8.145, 0.41, 10.297], [10.108, 1.361, 11.94], [3.978, 0.544, 7.429], [3.627, 3.347, 6.053], [10.498, 6.076, 11.958], [1.554, 1.306, 9.743], [5.976, 8.555, 7.366], [4.214, 4.76, 5.454], [7.401, 4.099, 7.564], [9.848, 4.627, 12.597], [6.682, 7.38, 11.326], [4.115, 1.638, 9.758], [7.703, 6.158, 11.433], [1.453, 5.822, 9.057], [6.92, 1.758, 13.92], [8.583, 4.441, 15.099], [1.251, 10.178, 9.36], [9.164, 6.835, 11.442], [4.566, 9.791, 5.29], [4.319, 6.324, 5.95], [0.993, 6.777, 12.899], [2.987, 5.591, 9.424], [6.873, 4.477, 21.262], [9.46, 2.724, 22.36], [4.21, 9.726, 22.353], [2.776, 4.768, 17.432], [9.463, 9.724, 22.358], [8.314, 0.977, 22.786], [5.464, 6.225, 20.777], [2.742, 6.226, 20.973], [1.626, 4.477, 21.264], [5.485, 6.144, 18.653], [6.799, 4.561, 19.116], [0.463, 2.707, 18.459], [9.46, 6.223, 22.36], [5.504, 4.48, 22.737], [9.392, 7.871, 18.902], [3.083, 7.985, 15.167], [0.254, 7.979, 22.726], [3.866, 9.343, 17.464], [3.86, 4.195, 15.873], [1.627, 7.977, 21.257], [8.724, 10.014, 18.078], [8.312, 4.477, 22.788], [5.597, 2.337, 14.642], [0.253, 4.472, 22.734], [7.902, 1.01, 15.05], [4.548, 1.62, 17.445], [2.389, 8.019, 16.991], [3.841, 2.282, 15.657], [6.588, 0.984, 19.065], [6.876, 7.972, 21.258], [1.462, 4.55, 19.151], [2.74, 2.729, 20.977], [1.119, 0.905, 19.16], [1.938, 2.911, 17.161], [3.81, 6.646, 17.777], [0.215, 2.719, 20.778], [5.617, 2.834, 18.641], [7.994, 6.223, 20.966], [6.355, 8.062, 19.03], [5.461, 2.735, 20.777], [6.877, 0.977, 21.259], [2.739, 9.728, 20.965], [0.112, 9.609, 18.687], [5.503, 0.978, 22.725], [7.811, 1.003, 17.081], [5.387, 9.818, 18.545], [8.314, 7.97, 22.786], [9.239, 6.416, 16.971], [7.989, 2.728, 20.972], [3.063, 7.98, 22.784], [6.431, 9.745, 16.846], [4.21, 2.728, 22.363], [1.441, 7.972, 19.094], [1.624, 0.976, 21.259], [9.557, 4.32, 18.346], [3.063, 0.975, 22.784], [1.369, 6.191, 17.031], [0.212, 9.728, 20.773], [5.504, 7.977, 22.73], [8.094, 8.111, 17.242], [8.095, 4.75, 16.998], [3.063, 4.48, 22.794], [4.212, 6.227, 22.362], [0.033, 6.198, 18.579], [5.462, 9.722, 20.77], [1.475, 9.955, 13.511], [9.665, 1.766, 17.213], [6.729, 6.314, 17.071], [0.219, 6.222, 20.78], [6.613, 0.528, 12.931], [0.254, 0.972, 22.732], [7.986, 9.724, 20.976], [5.169, 7.068, 12.639], [8.736, 9.515, 12.357], [4.932, 10.083, 12.81], [4.39, 5.505, 11.773], [10.411, 0.342, 15.112], [0.925, 9.414, 16.884], [7.038, 9.395, 11.276], [4.72, 9.112, 15.452], [5.815, 8.572, 13.862], [7.609, 9.438, 14.063], [4.298, 4.346, 18.722], [10.139, 3.201, 10.522], [3.919, 0.188, 14.372], [7.84, 2.884, 13.152], [8.683, 8.867, 15.567], [2.179, 8.126, 13.423]]}, "structure_after_r2SCAN": {"cell_angstrom": [10.5, 10.5, 28.0], "elements": "Si O Si O O Si Si O Si O O O O Si O Si O O O O Si O Si O O Si Si Si O O O O Si O O Si O O O Si O O O Si O Si O O O O O O O Si Si O O O O O O O Si Si Si O Si O O Si O O Hf Hf Hf Hf Hf O O O Hf Hf O Hf Hf O O O O O O Hf O O O O O O Hf Hf O Hf O O O O O O Hf O O O Hf O Hf O Hf Hf O O O O O Hf O Hf O O O O O Hf Hf O Hf Hf O O O O O O O O Mg O Mg O Sr O Mg Mg O Mg O Sr O O O Mg", "tags": "1111001010010000000001011110000101010010101000101011001100011111111100112221222221112211211212121111121211121212221211212212121212211221211121221111111111111111", "positions_angstrom": [[6.775, 4.759, 9.033], [7.383, 5.655, 12.822], [2.463, 0.717, 13.492], [3.016, 1.105, 11.971], [0.617, 8.298, 5.698], [5.634, 7.336, 8.378], [8.372, 4.484, 13.396], [6.863, 6.361, 8.828], [9.498, 0.061, 11.363], [8.092, 10.269, 7.774], [0.619, 5.64, 5.834], [4.626, 7.8, 9.509], [3.835, 1.949, 5.208], [0.667, 4.243, 6.664], [4.625, 6.351, 7.552], [8.202, 0.136, 6.18], [4.425, 3.103, 7.449], [7.179, 9.641, 5.368], [0.771, 4.534, 8.262], [8.822, 2.155, 8.408], [4.677, 1.736, 8.288], [5.308, 4.302, 9.576], [8.435, 2.931, 7.042], [2.617, 9.472, 9.665], [6.959, 3.148, 16.884], [3.932, 4.78, 10.475], [2.802, 1.93, 10.602], [1.352, 7.004, 6.294], [7.817, 1.752, 6.057], [5.42, 7.312, 5.206], [9.778, 3.491, 6.342], [0.022, 9.8, 10.318], [3.579, 0.453, 5.851], [1.996, 2.004, 14.331], [2.006, 3.444, 6.231], [3.969, 8.94, 10.432], [9.753, 10.49, 5.699], [1.272, 7.04, 7.927], [3.591, 8.424, 11.92], [5.799, 8.831, 5.772], [5.172, 9.968, 10.698], [2.869, 7.014, 5.745], [2.816, 3.532, 10.821], [7.788, 0.97, 8.823], [6.238, 1.427, 8.612], [0.658, 9.84, 6.196], [7.793, 4.81, 10.344], [2.009, 0.063, 5.641], [0.623, 5.71, 10.427], [0.725, 9.852, 7.805], [8.155, 0.443, 10.29], [10.088, 1.404, 11.942], [3.978, 0.544, 7.429], [3.627, 3.347, 6.053], [10.438, 6.175, 11.875], [1.523, 1.359, 9.689], [5.976, 8.555, 7.366], [4.214, 4.76, 5.454], [7.401, 4.099, 7.564], [9.784, 4.741, 12.51], [6.643, 7.48, 11.207], [4.099, 1.697, 9.74], [7.67, 6.27, 11.33], [1.453, 5.827, 9.044], [6.801, 1.932, 13.685], [8.55, 4.542, 14.964], [1.231, 10.222, 9.338], [9.136, 6.93, 11.278], [4.566, 9.791, 5.29], [4.319, 6.324, 5.95], [0.891, 6.904, 12.834], [2.986, 5.583, 9.389], [6.853, 4.766, 20.929], [9.44, 3.012, 22.028], [4.19, 10.015, 22.021], [2.752, 5.039, 17.102], [9.443, 10.012, 22.025], [8.294, 1.266, 22.453], [5.444, 6.513, 20.445], [2.722, 6.515, 20.64], [1.606, 4.766, 20.932], [5.432, 6.44, 18.336], [6.768, 4.848, 18.774], [0.448, 2.971, 18.144], [9.44, 6.511, 22.027], [5.484, 4.768, 22.404], [9.388, 8.151, 18.62], [3.121, 8.105, 14.924], [0.234, 8.268, 22.394], [3.825, 9.548, 17.201], [3.854, 4.377, 15.593], [1.607, 8.266, 20.924], [8.705, 10.292, 17.805], [8.292, 4.766, 22.456], [5.467, 2.48, 14.393], [0.233, 4.761, 22.402], [7.797, 1.194, 14.803], [4.484, 1.775, 17.246], [2.332, 8.265, 16.699], [3.712, 2.461, 15.458], [6.597, 1.28, 18.753], [6.856, 8.26, 20.926], [1.452, 4.822, 18.809], [2.72, 3.018, 20.644], [1.113, 1.182, 18.83], [1.943, 3.139, 16.854], [3.752, 6.889, 17.467], [0.195, 3.008, 20.446], [5.552, 3.104, 18.33], [7.974, 6.511, 20.634], [6.325, 8.353, 18.71], [5.441, 3.024, 20.445], [6.857, 1.265, 20.926], [2.719, 10.016, 20.633], [0.098, 9.89, 18.36], [5.483, 1.267, 22.393], [7.783, 1.278, 16.835], [5.322, 10.149, 18.234], [8.294, 8.258, 22.453], [9.162, 6.647, 16.736], [7.969, 3.017, 20.639], [3.043, 8.269, 22.451], [6.386, 10.0, 16.558], [4.19, 3.017, 22.03], [1.424, 8.248, 18.763], [1.604, 1.265, 20.926], [9.524, 4.573, 18.116], [3.043, 1.264, 22.452], [1.313, 6.442, 16.699], [0.192, 10.016, 20.44], [5.484, 8.266, 22.397], [8.039, 8.355, 17.033], [8.022, 4.992, 16.828], [3.043, 4.769, 22.461], [4.192, 6.516, 22.03], [0.006, 6.455, 18.271], [5.442, 10.011, 20.438], [1.422, 10.034, 13.363], [9.622, 2.064, 16.915], [6.659, 6.582, 16.759], [0.199, 6.511, 20.447], [6.527, 0.707, 12.681], [0.234, 1.26, 22.4], [7.966, 10.013, 20.644], [5.144, 7.173, 12.565], [8.704, 9.592, 12.349], [4.829, 10.282, 12.632], [4.388, 5.56, 11.745], [10.281, 0.529, 14.791], [0.911, 9.696, 16.556], [6.977, 9.483, 11.294], [4.719, 9.26, 15.255], [5.796, 8.775, 13.64], [7.52, 9.655, 13.98], [4.262, 4.621, 18.409], [10.072, 3.257, 10.532], [3.85, 0.319, 14.269], [7.734, 3.065, 12.94], [8.672, 9.075, 15.375], [2.133, 8.22, 13.26]]}, "run_times": ["melt and quench of 2 cells with the learned potential PET-MAD, 64 runs (160 atoms): 2,382 to 5,599 s each on 4 vCPUs (AMD EPYC, Intel Xeon).", "r²SCAN relaxation, 128 runs (160 atoms): 110 to 929 s each on 16 vCPUs (AMD EPYC, Intel Xeon).", "HSE06 single point, 4 runs (160 atoms): 426 to 671 s each on 16 vCPUs (AMD EPYC)."]}